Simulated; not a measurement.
{"formula": "Mg3In", "space_group": "Pmmm", "property": "optical response and colour of a metal", "method": {"name": "r²SCAN", "program": "dft", "known_error": "In our tests on 21 metals, its reflectance near 633 nm missed the measured one by 4 percentage points in the median, but by 19 to 28 in copper, TiN and AuAl₂, and in an earlier test by 38 in VN."}, "notes": ["The spectrum is that of independent particles, without local fields or spin–orbit coupling. The free electrons' damping isn't calculated, but taken as 0.1 eV. The transitions between bands are smeared by 0.1 eV, and their lifetimes, which would smooth peaks and dips, are left out.", "A reflectance is a flat surface's at normal incidence, and the colour is that of its mirror reflection in daylight. They and ε are means over polarisations. The film is free-standing and has that mean ε, and the sunlight is AM1.5G. The sphere is far smaller than the wavelength, and a value for a range is a mean over photon energy.", "The lowest plasmon is taken as the first energy at which ε₁ rises through zero with an ε₂ under 2, or under 5 if that zero is sharp. The strongest peak of energy loss can lie far higher. Over 8 eV ε₁ often grazes zero, so the plasmon can be many eV wide, and another zero could have counted. Its energy hasn't been tested against measurement."], "structure": {"cell": {"a": 3.258, "b": 4.421, "c": 6.269}, "sites": [["Mg", "1a", 0, 0, 0], ["Mg", "2t", 0.5, 0.5, 0.2507], ["In", "1c", 0, 0, 0.5]], "relaxed_in": "r²SCAN", "starting_structure": "a calculated one from the Alexandria database"}, "values": {"unscreened_plasma_energy_of_free_electrons_eV": 7.79, "least_unscreened_plasma_energy_over_polarisations_eV": 7.32, "polarisation_of_plasmon_and_onset": "along a", "lowest_plasmon_eV": 11.27, "interband_onset_eV": null, "reflectance_percent": {"450 nm": 87, "550 nm": 86, "633 nm": 86, "650 nm": 86}, "permittivity_at_633_nm": {"ε1": -33, "ε2": 19}, "interband_ε2": {"0.5 eV": 97, "0.75 eV": 68, "1 eV": 54, "1.25 eV": 42, "1.5 eV": 27, "2 eV": 17, "3 eV": 4.4, "5 eV": 0.85}, "plasmonic_quality_−ε1/ε2_at_633_nm": 1.8, "colour_CIELAB": {"L*": 94, "a*": 0, "b*": -1, "C*": 1}, "sunlight_absorbed_by_an_opaque_piece_percent": 14, "daylight_through_a_10_nm_film_percent": 17, "width_of_hyperbolic_range_eV": 0.0, "absorption_of_a_small_sphere_in_water_um2_per_um3": {"400 to 700 nm": 5.6, "700 to 1350 nm": 1.8}, "mean_interband_ε2_from_800_to_2500_nm": 55}, "ground_state": {"method": "r²SCAN", "program": "dft", "energy_above_hull_meV_per_atom": 31, "magnetic_order": "none"}, "notes_on_the_results": {"notes": ["The free electrons' plasma energy is 7.79 eV (8.2 along a, 7.8 along b and 7.3 along c). The plasmon is given for light polarised along a, where the crystal conducts best. With the transitions between bands, the lowest plasmon lies at 11.27 eV, where that polarisation's ε₁ rises through zero and ε₂, with the free electrons' part, is 0.08.", "For light polarised along a, the ε₂ of the transitions between bands is already over 1 at 0.3 eV, the lowest energy that is looked at, so no onset is given. But it falls under 1 higher up. Counting only energies below 5 eV, it stays there longest from 4.45 eV, and that stretch lasts up to 21 eV, as far as is looked. A clear window, in which it stays under 1 just above the plasmon, is looked for only where the plasmon lies under 5 eV.", "At 633 nm, depending on the polarisation, it reflects 90% along a, 82% along b and 86% along c, a contrast of 8 points.", "Between 0.5 and 5 eV, a small sphere of it in water absorbs with its most prominent peak at 1.60 eV, where its cross-section for each volume is 3.3 μm² per μm³ and ε is −11 + 24i for the polarisation that absorbs most. By 5 eV that cross-section has risen further, to 183. The sphere's plasmon needs ε₁ near −3.5 and a small ε₂.", "The remaining notes are on the crystal's structure and ground state.", "The crystal lies 31 meV per atom above another structure of this formula, one from the Materials Project in space group R-3m."]}, "run_times": {"this_property": ["r²SCAN single point with independent-particle optics (4 atoms, 630 k-points, 315-point k-mesh for the optics, 52 bands, k·p interpolation between the k-points): 67 s on 4 vCPUs (Intel Xeon)."]}}